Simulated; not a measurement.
{"formula": "Zr3MoRh2", "space_group": "P4/mmm", "property": "relaxed structure and formation energy", "method": {"name": "r²SCAN", "program": "dft", "known_error": "On alloys and other crystals with few anions or none in our tests, it missed measured formation enthalpies by 0.05 eV per atom and volumes by 1.5% on average. Its competing phases and elements may have used any of our builds. Put on one zero, their energies agreed within 0.13 meV per atom in nine of ten, but about one magnetic run in fifty ended in another state."}, "notes": ["A learned potential took the relaxation's first steps, and DFT finished it. No distortion of lower symmetry was looked for, except any that an order of spins or orbitals brings, so the crystal may be unstable against one.", "The hull is built from a list of measured and predicted phases of these elements, in the same method. Most of those were relaxed by a learned potential and then loosely by DFT, which in a few left the potential's cell as it was.", "In our tests the cohesive energies of 22 transition metals missed by 0.4 eV per atom on average, and a compound carries its elements' errors in proportion.", "The states at the Fermi level are averaged over about 0.1 eV.", "A label such as Zr1 counts that element's sites, in the structure's order.", "The formation energy is relative to ω-Zr (lower in r²SCAN than its usual form), bcc Mo and fcc Rh."], "structure": {"cell": {"a": 3.317, "c": 9.787}, "sites": [["Zr", "1a", 0, 0, 0], ["Zr", "2g", 0, 0, 0.3352], ["Mo", "1d", 0.5, 0.5, 0.5], ["Rh", "2h", 0.5, 0.5, 0.1577]], "relaxed_in": "r²SCAN", "before_relaxation": {"source": "a calculated one from the Alexandria database", "space_group": "P4/mmm", "cell": {"a": 3.34, "c": 9.814}, "sites": [["Zr", "1a", 0, 0, 0], ["Zr", "2g", 0, 0, 0.335], ["Mo", "1d", 0.5, 0.5, 0.5], ["Rh", "2h", 0.5, 0.5, 0.1582]]}}, "values": {"formation_energy_eV_per_atom": -0.595, "energy_above_hull_meV_per_atom": 20, "cohesive_energy_eV_per_atom": 6.19, "band_gap_eV": 0.0, "states_at_fermi_level_per_eV_per_atom": 0.63, "unenhanced_sommerfeld_coefficient_mJ_per_K2_per_mol_of_atoms": 1.48, "density_g_per_cm3": 8.87, "volume_Å3_per_atom": 17.95, "magnetic_order": "none", "dimensions_of_bonding": 3, "is_polar": false, "nearest_neighbours_Å": {"Zr–Rh": 2.81, "Zr–Mo": 2.85}, "neighbours": {"Zr1": "8 Rh at 2.81 Å and 6 Zr (2 at 3.28 and 4 at 3.32 Å)", "Zr2": "4 Mo at 2.85 Å, 4 Rh at 2.92 Å and 6 Zr (1 at 3.23, 1 at 3.28 and 4 at 3.32 Å)", "Mo": "8 Zr at 2.85 Å, 4 Mo at 3.32 Å and 2 Rh at 3.35 Å", "Rh": "8 Zr (4 at 2.81 and 4 at 2.92 Å), 5 Rh (1 at 3.09 and 4 at 3.32 Å) and 1 Mo at 3.35 Å"}, "lowest_mixture_of_other_formulas": [{"formula": "ZrRh", "space_group": "Pnma", "share_of_atoms": 0.542, "formation_energy_eV_per_atom": -0.871, "structure_is_from": "the Materials Project"}, {"formula": "ZrMo2", "space_group": "Fd-3m", "share_of_atoms": 0.25, "formation_energy_eV_per_atom": -0.13, "structure_is_from": "the Materials Project"}, {"formula": "Zr7Rh3", "space_group": "P6_3mc", "share_of_atoms": 0.208, "formation_energy_eV_per_atom": -0.532, "structure_is_from": "Alexandria"}], "energy_above_that_mixture_meV_per_atom": 20}, "notes_on_the_results": {"notes": ["Another structure of this formula, one built by analogy with a form of Hf₃MoRh₂, in space group P-3m1, lies 7 meV per atom below the crystal. That structure has a formation energy of −0.602 eV per atom and 17.8 Å³ per atom, and is listed with 12 atoms in its primitive cell. On its own mesh of k-points, that structure's gap is zero in r²SCAN.", "No lower state came from starting with parallel or opposed spins. The first, coarse run had moments, which died in the relaxation."]}, "run_times": {"relaxation_and_ground_state": ["The learned potential PET-MAD, first guess at the structure, which DFT may not use (6 atoms): 17 s on 4 vCPUs (AMD EPYC).", "r²SCAN single point, 10 runs: from 8 s (6 atoms, 288 k-points, light settings) to 29 s (12 atoms, 144 k-points, spin-polarised, light settings) on 4 vCPUs, summing to 2.8 min.", "r²SCAN relaxation, 2 runs (6 atoms, 384 k-points, spin-polarised, 5 steps): 9 to 11 s each on 16 vCPUs (AMD EPYC).", "r²SCAN single point with band energies (6 atoms, 392 k-points, bands at 205 k-points): 20 s on 4 vCPUs (AMD EPYC).", "Together these used 19 vCPU-minutes."]}}